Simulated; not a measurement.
{"formula": "C12H12CdCl2N2O2", "space_group": "P-1", "property": "band gap", "method": {"name": "HSE06, without phonons or spin–orbit coupling, but for the values that name the coupling", "program": "dft", "known_error": "In our tests on 150 semiconductors to which it gave 1 to 4 eV, HSE06 missed the measured gap by 0.3 eV on average, and was up to about 1 eV too narrow in ionic ones."}, "notes": ["Coordinates of k are in the reciprocal axes of the conventional cell."], "values": {"band_gap_eV": 3.64, "gap_type": "indirect", "valence_top_at": "zone-boundary point k = (0.5, 0, 0)", "conduction_bottom_at": "zone-boundary point k = (0, 0, 0.5)", "least_direct_gap_eV": 3.89, "least_direct_gap_at": "zone-boundary point k = (0, 0, 0.5)", "band_gap_with_spin_orbit_eV": 3.64}, "structure": {"cell": {"a": 3.853, "b": 7.893, "c": 9.94, "alpha": 84.09, "beta": 82.65, "gamma": 83.68}, "sites": [["N", "2i", 0.0152, 0.2154, 0.8044], ["H", "2i", 0.0288, 0.6018, 0.0533], ["H", "2i", 0.0793, 0.9075, 0.6972], ["H", "2i", 0.1955, 0.5969, 0.766], ["H", "2i", 0.184, 0.41, 0.3173], ["H", "2i", 0.4068, 0.6062, 0.1332], ["H", "2i", 0.3437, 0.7023, 0.5309], ["Cd", "1a", 0, 0, 0], ["C", "2i", 0.0201, 0.5129, 0.7345], ["C", "2i", 0.1206, 0.6152, 0.1507], ["C", "2i", 0.1922, 0.2409, 0.6866], ["C", "2i", 0.2687, 0.9464, 0.6127], ["C", "2i", 0.3564, 0.1147, 0.5943], ["C", "2i", 0.4128, 0.8327, 0.519], ["O", "2i", 0.2223, 0.4048, 0.6365], ["Cl", "2i", 0.4186, 0.178, 0.1001]], "relaxed_in": "r²SCAN+rVV10", "starting_structure": "a measured one from the Crystallography Open Database"}, "ground_state": {"method": "r²SCAN+rVV10", "program": "dft", "energy_above_hull_meV_per_atom": 215, "band_gap_eV": 2.88, "magnetic_order": "none"}, "notes_on_the_results": {"notes": ["Spin–orbit coupling doesn't change the gap in r²SCAN on this structure, and so is taken not to change HSE06's."]}, "run_times": {"this_property": ["HSE06 single point with band energies (31 atoms, 36 k-points, bands at 5 k-points): 30 s on 16 vCPUs (AMD EPYC).", "r²SCAN single point, 2 runs (31 atoms): 6 s (36 k-points) and 13 s (144 k-points) on 16 vCPUs (AMD EPYC).", "r²SCAN single point with band energies, 3 runs (31 atoms, 36 k-points): from 7 s (bands at 15 k-points) to 15 s (bands at 129 k-points) on 16 vCPUs (AMD EPYC), summing to 31 s.", "r²SCAN+SOC single point with band energies (31 atoms, 36 k-points, with a search for the band edges over many further k-points): 20 s on 16 vCPUs (AMD EPYC).", "Together these used 27 vCPU-minutes.", "Of these, the runs added for a study of the band edges with spin–orbit coupling (methods run: r²SCAN, r²SCAN+SOC) used 19 vCPU-minutes.", "A calculation may also rest on runs that weren't added for it."]}}